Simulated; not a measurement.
{"formula": "Tl2MnBr4Cl2", "space_group": "I4/mmm", "property": "band gap", "method": {"name": "HSE06, without phonons or spin–orbit coupling, but for the values that name the coupling", "program": "dft", "known_error": "In our tests on 44 magnetic insulators of 3d metals, HSE06 missed the measured gap, mostly an edge of absorption, by 0.7 eV on average, and was usually too wide."}, "notes": ["Whether the gap is direct is judged in the zone of the magnetic cell, which is twice as large as the crystal's primitive cell and folds its bands.", "HSE06 can hold up moments and open a false gap in a compound that is really a metal, as many with one d electron or a mixed valence are.", "That is with the moments along c, and is only an estimate, since a magnet's band edges may be other states in the two methods.", "The remaining notes are on the crystal's structure and ground state.", "r²SCAN+U+rVV10 can choose the wrong magnetic order, or give one to a crystal that really has none."], "structure": {"cell": {"a": 7.131, "c": 9.758}, "sites": [["Tl", "4d", 0, 0.5, 0.25], ["Mn", "2a", 0, 0, 0], ["Br", "8h", 0.2448, 0.2448, 0], ["Cl", "4e", 0, 0, 0.2332]], "relaxed_in": "r²SCAN+U+rVV10 (U = 1.7 eV on Mn)", "starting_structure": "a calculated one from the Alexandria database"}, "values": {"band_gap_eV": 1.08, "gap_type": "direct", "least_direct_gap_eV": 1.08, "band_gap_with_spin_orbit_eV": 1.06, "sizes_of_the_largest_moments_within_atomic_spheres_μB": {"Mn": 3.32}}, "ground_state": {"method": "r²SCAN+U+rVV10", "program": "dft", "energy_above_hull_meV_per_atom": 84, "band_gap_eV": 0.41, "band_gap_with_spin_orbit_eV": 0.39, "magnetic_order": "antiferromagnetic"}, "notes_on_the_results": {"notes": ["The gap with spin–orbit coupling is HSE06's, less the 0.02 eV that the coupling takes from the gap in r²SCAN+U+rVV10 on this structure.", "The coupling changes the ground state's gap by at most a third, and on average narrows its direct gaps by under a third of the least one, so the bands are taken not to be inverted by it."]}, "run_times": {"this_property": ["HSE06 single point with band energies (18 atoms, 16 k-points, bands at 3 k-points, spin-polarised): 42 s on 16 vCPUs (Intel Xeon)."]}}